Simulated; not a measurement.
{"property": "hyperfine couplings of a paramagnetic defect, as ESR and ENDOR would see them", "host": "θ-Al₂O₃", "formula": "Al2O3", "defect": "N on a site of O next to Si on a site of Al", "symbol": "N_O–Si_Al", "charge": 1, "spin_S": "1/2", "lies_on": "site 1 of Al's 2 kinds (4 O at a mean 1.77 Å in the crystal) and site 3 of O's 3 kinds (3 Al at a mean 1.79 Å in the crystal)", "method": "Every coupling is calculated by DFT, and not measured, in the plane-wave PAW program VASP 6.6.1 (a patched build), with the tensors as in Szász, Hornos, Marsman and Gali (Phys. Rev. B 88, 075202). Each is under its method's name: the screened hybrid HSE06; DD-PBE0, an unscreened hybrid with a share of 1/ε∞ = 0.332 of exact exchange (with ε∞ from r²SCAN in our DFT code); the meta-GGA r²SCAN; or the GGA PBEsol. With less exact exchange a trapped carrier tends to spread further. The cell has 190 sites, on r²SCAN's lattice from our DFT code, with the Γ point alone, a cutoff of 400 eV and the PAW files Al_GW, N, O and Si_GW. The starting structure and the spin came from an earlier search over sites, shapes and spins, in r²SCAN and HSE06 in our DFT code. HSE06 relaxed it at that spin, aiming at forces under 0.05 eV/Å. Each method was then made self-consistent at that one structure and spin, from HSE06's orbitals. The contact term includes VASP's perturbative term for the core's polarisation at N and O, which VASP finds with a GGA's potential in every method. It leaves out the frozen core's polarisation at Al and Si. The calculation is scalar-relativistic, with no spin–orbit coupling, and so has no g shift and no orbital term. It has no vibrations either. Nuclear spins, moments and abundances are from EasySpin's table, after Stone (IAEA INDC(NDS)-0658 and 0650).", "lab_check": "For nuclei other than transition-metal guests' own, the method passed its check against 73 measured couplings of 45 centres: HSE06's median error in a coupling's size was 7%, with 65 within 30%. DD-PBE0's was 7%, r²SCAN's 10% and PBEsol's 19%. HSE06's median error in 16 measured quadrupole couplings' sizes was 8%, and 58 of 71 centres had the point group of their source's model. Signs weren't checked, and many of the measured values were read from abstracts or from others' tables. Another 8 measured centres have no finished calculation.", "known_error": "In tests in HSE06 on a few centres, the largest coupling of the atom with the most spin changed by up to 7% in a cell twice as large (5 centres, in SiC, AlN, Si₃N₄ and HfO₂), by up to 3% with a higher cutoff and finer grids (9 centres), and by under 1% when relaxed further (10). In the first two of those tests, weaker couplings changed by up to 11% and 6%. All of those were at the Γ point. For five more centres in smaller cells of InGaZnO₄, In₂O₃ and ZnO, three of them at a mean-value point, the higher cutoff and finer grids changed none by over 4%. In narrower gaps the spin reaches further, and the errors are larger: for Se⁺ in Si, in PBEsol, 512 sites on a mesh changed the nearest Si's coupling by about 20%, and a weaker one by over a factor of two. Each PAW file was tested on a few small radicals or free ions, against all-electron X2C in PySCF in the same functional, with the coupling's operator by our own code. Each isotope below has VASP's error in a for the worst test with s-like spin, and for the worst with pure p or d spin, whose a comes from polarisation alone, where there was such a test. Those errors are percentages of the all-electron HSE06 value, and a positive one lies on the side away from zero. With p or d spin, much of r²SCAN's and PBEsol's difference from HSE06 in a is this error in the core's treatment, so b and the atoms' spins compare the functionals more fairly. The field gradients weren't tested in that way. Quadrupole couplings of B, Zn, Ga, Ge and In may be somewhat off. Searching 61 defects again, with three times the random moves, found a lower state at 7 of their 183 stable charges (4%).", "definitions": "Couplings are for H = S·A·I, with the state's whole spin S, and include the sign of the isotope's magnetic moment. The isotropic part a is the contact term. The axial part b is half of the dipolar principal value of largest size, so an axial tensor has a + 2b along its axis and a − b across it. At g = 2, 28.0 MHz splits a line by 1 mT. Vzz is the electric field gradient's principal value of largest size, and η is |Vxx − Vyy|/|Vzz|. In the methods other than HSE06, b and Vzz are from the principal values whose axes lie nearest to HSE06's. An atom's spin is the net spin, in electrons, of all the space that is nearer to it than to any other atom, so a vacancy's is shared among its neighbours. The parts by angular momentum are those within its PAW sphere, which misses much of a diffuse orbital and can take in some of a neighbour's. Places are in Å from the defect's middle. They and the axes are in the Cartesian frame of the primitive cell below. A small v is a vacancy.", "notes": ["The quadrupole coupling of Al may be somewhat too small, through its PAW file."], "structure_in_HSE06": {"in_words": "One N lies on a 3-fold site of O, with 1 Si at 1.72 Å and 2 Al at 1.86 to 1.97 Å. One Si lies on a 4-fold site of Al, with 3 O at 1.64 to 1.67 Å and 1 N at 1.72 Å. Those two atoms are 1.72 Å apart.", "atoms_as_element_x_y_z_spin": ["N 0.46 0.71 0.15 0.83", "Si -0.46 -0.71 -0.15 0.01", "O -0.84 -0.68 -1.75 0.02", "O 0.42 -2.07 0.11 0.00", "O -1.68 -0.70 0.98 0.01", "Al -0.50 2.28 -0.15 0.00", "Al 2.40 0.78 0.48 0.00", "O -0.02 0.79 2.69 0.06"]}, "spin_on_all_atoms_by_element": {"HSE06": {"Al": -0.01, "N": 0.83, "O": 0.17, "Si": 0.01}, "DD-PBE0": {"Al": -0.01, "N": 0.85, "O": 0.15, "Si": 0.01}, "r²SCAN": {"Al": -0.01, "N": 0.81, "O": 0.2, "Si": 0.0}, "PBEsol": {"Al": 0.0, "N": 0.73, "O": 0.26, "Si": 0.01}}, "isotopes": {"¹⁴N": {"I": "1", "γ/2π_MHz/T": 3.078, "Q_barn": 0.02044, "natural_abundance_percent": 99.632, "tests_on_radicals": {"with s-like spin": {"all_electron_a_in_HSE06_MHz": 127, "VASP's_error_percent": {"HSE06": 2, "r²SCAN": 13, "PBEsol": 5}}, "with pure p spin": {"all_electron_a_in_HSE06_MHz": 26.2, "VASP's_error_percent": {"HSE06": 6, "r²SCAN": 67, "PBEsol": 22}}, "VASP's_error_in_b_in_HSE06_percent": 3}}, "²⁹Si": {"I": "1/2", "γ/2π_MHz/T": -8.465, "natural_abundance_percent": 4.6832, "tests_on_radicals": {"with s-like spin": {"all_electron_a_in_HSE06_MHz": -416, "VASP's_error_percent": {"HSE06": 1, "r²SCAN": -5, "PBEsol": 2}}, "with pure p spin": {"all_electron_a_in_HSE06_MHz": -145, "VASP's_error_percent": {"HSE06": 3, "r²SCAN": -15, "PBEsol": 8}}, "VASP's_error_in_b_in_HSE06_percent": -1}}, "¹⁷O": {"I": "5/2", "γ/2π_MHz/T": -5.774, "Q_barn": -0.0256, "natural_abundance_percent": 0.038, "tests_on_radicals": {"with s-like spin": {"all_electron_a_in_HSE06_MHz": -275, "VASP's_error_percent": {"HSE06": 3, "r²SCAN": 15, "PBEsol": 6}}, "with pure p spin": {"all_electron_a_in_HSE06_MHz": -58.8, "VASP's_error_percent": {"HSE06": 5, "r²SCAN": 69, "PBEsol": 19}}, "VASP's_error_in_b_in_HSE06_percent": 2}}, "²⁷Al": {"I": "5/2", "γ/2π_MHz/T": 11.103, "Q_barn": 0.1466, "natural_abundance_percent": 100.0, "tests_on_radicals": {"with s-like spin": {"all_electron_a_in_HSE06_MHz": 640, "VASP's_error_percent": {"HSE06": -1, "r²SCAN": -5, "PBEsol": 0}}, "with pure p spin": {"all_electron_a_in_HSE06_MHz": -118, "VASP's_error_percent": {"HSE06": 4, "r²SCAN": 11, "PBEsol": -4}}, "VASP's_error_in_b_in_HSE06_percent": 0}}}, "about_the_shells": "No symmetry was imposed on the runs. The approximate point group has those of the crystal's operations that keep the nearby atoms within 0.07 Å (0.2 Å in a flexible network, if its bonds match), and the main spins and their couplings within 15%, in HSE06 or on a mesh if one was run. Spins and tensors are averaged over it, since the supercell and its k-point often have less symmetry than the defect. Where they split like nuclei by more than that, the group found is too low. A shell is the nuclei of one element that lie about as far from the defect's middle and whose principal values match within about 5% of the largest, by symmetry or by chance. Its values are their mean, and its place, neighbours and axis are those of one of them. Only the defect's own atoms, those with the most spin and the most strongly coupled are given, and none that lies nearly as close to the defect's image in the next cell. The values are for one frozen structure, whose spin can be gathered on fewer atoms than ESR finds. A real centre that hops or tunnels between like distortions shows their average, and one on another of the host's sites may differ.", "approximate_point_group": "C1", "shells": [{"nucleus": "¹⁴N", "count": 1, "role": "the defect's own and the one with the most spin in HSE06", "place_Å": "0.46 0.71 0.15", "neighbours": "1 Si at 1.72 Å and 2 Al at 1.86 to 1.97 Å", "spin_on_each_atom": {"HSE06": 0.83, "DD-PBE0": 0.849, "r²SCAN": 0.808, "PBEsol": 0.732}, "spin_in_its_sphere_in_HSE06": {"s": 0.02, "p": 0.542}, "isotropic_a_MHz": {"HSE06": 26.9, "DD-PBE0": 29.1, "r²SCAN": 50.6, "PBEsol": 19.2}, "core's_part_of_a_in_HSE06_MHz": -39.4, "axial_b_MHz": {"HSE06": 39.9, "DD-PBE0": 40.5, "r²SCAN": 39.5, "PBEsol": 35.1}, "principal_values_in_HSE06_MHz": [107, -13.2, -12.8], "axis_of_b_in_HSE06": "-0.25 0.00 0.97", "quadrupole_coupling_eQVzz/h_MHz": {"HSE06": 4.99, "DD-PBE0": 5.1, "r²SCAN": 4.81, "PBEsol": 4.28}, "η_in_HSE06": 0.29}, {"nucleus": "²⁹Si", "count": 1, "role": "the defect's own", "place_Å": "-0.46 -0.71 -0.15", "from_the_nearest_atom_with_the_most_spin_Å": 1.72, "neighbours": "3 O at 1.64 to 1.67 Å and 1 N at 1.72 Å", "spin_on_each_atom": {"HSE06": 0.007, "DD-PBE0": 0.006, "r²SCAN": 0.004, "PBEsol": 0.008}, "spin_in_its_sphere_in_HSE06": {"s": -0.004, "p": -0.006, "d": 0.008}, "isotropic_a_MHz": {"HSE06": 36.6, "DD-PBE0": 38.5, "r²SCAN": 38.0, "PBEsol": 31.1}, "axial_b_MHz": {"HSE06": 0.56, "DD-PBE0": 0.51, "r²SCAN": 0.43, "PBEsol": 0.7}, "principal_values_in_HSE06_MHz": [37.7, 36.5, 35.5]}, {"nucleus": "¹⁷O", "count": 1, "place_Å": "-0.02 0.79 2.69", "from_the_nearest_atom_with_the_most_spin_Å": 2.58, "neighbours": "3 Al at 1.77 to 1.88 Å", "spin_on_each_atom": {"HSE06": 0.065, "DD-PBE0": 0.058, "r²SCAN": 0.074, "PBEsol": 0.096}, "spin_in_its_sphere_in_HSE06": {"s": 0.003, "p": 0.056}, "isotropic_a_MHz": {"HSE06": -22.3, "DD-PBE0": -23.2, "r²SCAN": -25.4, "PBEsol": -17.9}, "core's_part_of_a_in_HSE06_MHz": 9.23, "axial_b_MHz": {"HSE06": -11.5, "DD-PBE0": -10.5, "r²SCAN": -13.1, "PBEsol": -15.9}, "principal_values_in_HSE06_MHz": [-45.3, -10.8, -10.7], "axis_of_b_in_HSE06": "-0.21 0.03 0.98", "quadrupole_coupling_eQVzz/h_MHz": {"HSE06": 2.83, "DD-PBE0": 2.97, "r²SCAN": 2.55, "PBEsol": 2.08}, "η_in_HSE06": 0.42}, {"nucleus": "²⁷Al", "count": 1, "place_Å": "-0.50 2.28 -0.15", "from_the_nearest_atom_with_the_most_spin_Å": 1.86, "neighbours": "3 O at 1.74 to 1.78 Å and 1 N at 1.86 Å", "spin_on_each_atom": {"HSE06": 0.001, "DD-PBE0": 0.001, "r²SCAN": -0.001, "PBEsol": 0.002}, "spin_in_its_sphere_in_HSE06": {"s": -0.003, "p": -0.005, "d": 0.003}, "isotropic_a_MHz": {"HSE06": -29.7, "DD-PBE0": -31.1, "r²SCAN": -31.1, "PBEsol": -25.7}, "axial_b_MHz": {"HSE06": -0.56, "DD-PBE0": -0.54, "r²SCAN": -0.42, "PBEsol": -0.6}, "principal_values_in_HSE06_MHz": [-30.9, -29.7, -28.7], "quadrupole_coupling_eQVzz/h_MHz": {"HSE06": 6.97, "DD-PBE0": 7.0, "r²SCAN": 6.65, "PBEsol": 6.81}, "η_in_HSE06": 0.56}, {"nucleus": "²⁷Al", "count": 1, "place_Å": "2.40 0.78 0.48", "from_the_nearest_atom_with_the_most_spin_Å": 1.97, "neighbours": "5 O at 1.87 to 2.00 Å and 1 N at 1.97 Å", "spin_on_each_atom": {"HSE06": -0.004, "DD-PBE0": -0.004, "r²SCAN": -0.005, "PBEsol": -0.003}, "spin_in_its_sphere_in_HSE06": {"s": -0.003, "p": -0.004}, "isotropic_a_MHz": {"HSE06": -22.6, "DD-PBE0": -23.5, "r²SCAN": -23.5, "PBEsol": -20.2}, "axial_b_MHz": {"HSE06": 0.67, "DD-PBE0": 0.65, "r²SCAN": 0.52, "PBEsol": 0.66}, "principal_values_in_HSE06_MHz": [-23.4, -23.2, -21.3], "axis_of_b_in_HSE06": "0.92 0.05 0.38", "quadrupole_coupling_eQVzz/h_MHz": {"HSE06": 3.83, "DD-PBE0": 3.84, "r²SCAN": 3.69, "PBEsol": 3.86}, "η_in_HSE06": 0.54}, {"nucleus": "¹⁷O", "count": 1, "place_Å": "-0.84 -0.68 -1.75", "from_the_nearest_atom_with_the_most_spin_Å": 2.69, "neighbours": "1 Si at 1.64 Å and 2 Al at 1.97 to 1.98 Å", "spin_on_each_atom": {"HSE06": 0.02, "DD-PBE0": 0.019, "r²SCAN": 0.022, "PBEsol": 0.025}, "spin_in_its_sphere_in_HSE06": {"s": 0.001, "p": 0.017}, "isotropic_a_MHz": {"HSE06": -3.06, "DD-PBE0": -3.52, "r²SCAN": -3.58, "PBEsol": -1.48}, "core's_part_of_a_in_HSE06_MHz": 2.98, "axial_b_MHz": {"HSE06": -3.97, "DD-PBE0": -3.81, "r²SCAN": -4.34, "PBEsol": -4.41}, "principal_values_in_HSE06_MHz": [-11.0, 0.95, 0.87], "axis_of_b_in_HSE06": "0.70 0.53 0.48", "quadrupole_coupling_eQVzz/h_MHz": {"HSE06": -3.92, "DD-PBE0": -3.95, "r²SCAN": -3.76, "PBEsol": -3.62}, "η_in_HSE06": 0.94}, {"nucleus": "¹⁷O", "count": 1, "place_Å": "1.29 0.77 -2.61", "from_the_nearest_atom_with_the_most_spin_Å": 2.89, "neighbours": "3 Al at 1.76 to 1.86 Å", "spin_on_each_atom": {"HSE06": 0.021, "DD-PBE0": 0.02, "r²SCAN": 0.024, "PBEsol": 0.03}, "spin_in_its_sphere_in_HSE06": {"s": 0.001, "p": 0.018}, "isotropic_a_MHz": {"HSE06": -2.89, "DD-PBE0": -3.36, "r²SCAN": -3.73, "PBEsol": -1.12}, "core's_part_of_a_in_HSE06_MHz": 3.0, "axial_b_MHz": {"HSE06": -3.93, "DD-PBE0": -3.69, "r²SCAN": -4.54, "PBEsol": -5.14}, "principal_values_in_HSE06_MHz": [-10.8, 1.05, 1.02], "axis_of_b_in_HSE06": "-0.23 -0.01 0.97", "quadrupole_coupling_eQVzz/h_MHz": {"HSE06": 3.67, "DD-PBE0": 3.7, "r²SCAN": 3.49, "PBEsol": 3.33}, "η_in_HSE06": 0.35}, {"nucleus": "¹⁷O", "count": 1, "place_Å": "2.66 -0.68 -0.67", "from_the_nearest_atom_with_the_most_spin_Å": 2.73, "neighbours": "3 Al at 1.76 to 1.88 Å", "spin_on_each_atom": {"HSE06": 0.014, "DD-PBE0": 0.012, "r²SCAN": 0.017, "PBEsol": 0.023}, "spin_in_its_sphere_in_HSE06": {"p": 0.012}, "isotropic_a_MHz": {"HSE06": -1.78, "DD-PBE0": -2.0, "r²SCAN": -2.28, "PBEsol": -0.81}, "core's_part_of_a_in_HSE06_MHz": 2.06, "axial_b_MHz": {"HSE06": -2.84, "DD-PBE0": -2.59, "r²SCAN": -3.36, "PBEsol": -4.15}, "principal_values_in_HSE06_MHz": [-7.47, 1.08, 1.04], "axis_of_b_in_HSE06": "0.89 -0.43 -0.14", "quadrupole_coupling_eQVzz/h_MHz": {"HSE06": 2.93, "DD-PBE0": 2.96, "r²SCAN": 2.74, "PBEsol": 2.6}, "η_in_HSE06": 0.18}], "agreement_between_methods": {"about": "Each is against HSE06. The overlap is 1 − Σ|s − s′|/Σ(|s| + |s′|) over all atoms, and is 1 where their spins are the same. The counts and the mean are over the shells above that have a principal value of 5 MHz or more in HSE06, and the mean is of the changes' sizes, in the principal value whose axis lies nearest to that of HSE06's largest.", "DD-PBE0": {"overlap_of_the_atoms'_spins": 0.98, "shells_with_the_same_sign_of_a": "8 of 8", "same_strongest_shell": true, "mean_change_in_the_largest_principal_value_percent": 3}, "r²SCAN": {"overlap_of_the_atoms'_spins": 0.97, "shells_with_the_same_sign_of_a": "8 of 8", "same_strongest_shell": true, "mean_change_in_the_largest_principal_value_percent": 12}, "PBEsol": {"overlap_of_the_atoms'_spins": 0.9, "shells_with_the_same_sign_of_a": "8 of 8", "same_strongest_shell": true, "mean_change_in_the_largest_principal_value_percent": 12}}, "host_crystal": {"space_group": "C2/m", "primitive_cell_Å": ["0.0000 2.9100 0.0000", "-1.3533 0.0000 5.4554", "5.9045 -1.4550 -0.0128"], "supercell_matrix": [[4, -1, 0], [1, -1, -2], [3, 2, 1]], "nearest_image_Å": 12.9}, "run_times": ["a rough start in PBEsol or PBEsol+U, an HSE06 relaxation, and the couplings in HSE06 and then in the three other methods, in VASP (190 atoms): 7,776 s on 16 vCPUs (AMD EPYC)."]}